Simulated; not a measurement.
{"formula": "BaAlBi2", "space_group": "P4/nmm", "property": "Bader charges", "method": {"name": "r²SCAN+rVV10, with Bader's analysis of the density", "program": "our DFT code", "known_error": "In our tests on over 100 crystals, our DFT code's and VASP's mean charges of an element differed by 0.01 e in the median, and by about 0.3 e at most, in perchlorates, where our DFT code's match a calculation with all the electrons."}, "notes": ["Sites are numbered by element in the order of the structure's list, and are given only where an element's atoms differ by 0.05 e or more.", "A Bader charge is not an oxidation state: in a salt it's usually smaller, and in an alloy it also counts how the atoms share the space.", "Our own script averages the atoms' charges, and gives any maximum of the density on a bond between two like atoms of a non-metal or metalloid to those atoms.", "Electrons between the atoms, as in an electride, count as an atom's unless the density has a maximum there.", "The values leave out spin–orbit coupling."], "values": {"mean_charges_e": {"Ba": 1.32, "Al": 1.08, "Bi": -1.2}, "charges_of_unlike_sites_e": {"Bi1": -0.94, "Bi2": -1.46}, "mean_basin_volumes_Å3": {"Ba": 30.7, "Al": 15.1, "Bi": 46.5}}, "structure": {"origin_choice": 2, "cell": {"a": 5.067, "c": 10.813}, "sites": [["Ba", "2c", 0.25, 0.25, 0.3], ["Al", "2c", 0.25, 0.25, 0.8643], ["Bi", "2a", 0.75, 0.25, 0], ["Bi", "2c", 0.25, 0.25, 0.6234]], "relaxed_in": "r²SCAN+rVV10", "starting_structure": "a calculated one from the Alexandria database"}, "ground_state": {"method": "r²SCAN+rVV10", "program": "our DFT code", "energy_above_hull_meV_per_atom": 98, "magnetic_order": "none"}, "run_times": {"this_property": ["Our DFT code, r²SCAN+rVV10 single point with Bader charges (8 atoms, 294 k-points): 37 s on 4 vCPUs (Intel Xeon)."]}}